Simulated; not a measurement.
{"series": "CH3NH* → CH3* + NH*, on the clean faces of conductors", "what_changes": "the face", "about": "These values are gathered from the members' own records, and the series may have further members that aren't given here. A pair of members is compared in the methods that have both. The methods disagree on it if two put it in opposite orders, each by more than any stated margin, and it's otherwise too close to tell if one is within that margin. Signs are counted likewise. A percentage is null where the mean size is within the margin. Agreement between methods doesn't show that they're right.", "quantities": [{"quantity": "the reaction's energy, in eV", "methods_and_checks": ["Plane-wave PAW DFT. rev-vdW-DF2 made the structures and vibrations, from starts that learned potentials proposed, and r²SCAN+rVV10, optB88-vdW and RPBE are single points on those structures. optB88-vdW is close kin to rev-vdW-DF2, so their agreement shows little, and RPBE has no dispersion, so it binds large fragments too weakly. A star marks what is adsorbed. Each fragment is alone in its cell on a clean face, where a film that grows is crowded and rough. Energies are electronic, with no zero-point energy unless they say so. Against 9 binding energies of H, O and small molecules on Ru, Rh and Ir, derived from measurements, the mean absolute error was 0.33 eV (29% of the mean size) in rev-vdW-DF2, 0.49 (43%) in r²SCAN+rVV10, 0.33 (29%) in optB88-vdW and 0.29 (25%) in RPBE. In rev-vdW-DF2, all of them were too strong. RPBE's error is mostly that of NH₃ and two alkanes, which it binds too weakly or not at all. In rev-vdW-DF2, 7 differences between them of over 0.2 eV (0.61 on average) were 25% off, and 100% had the right sign. So rev-vdW-DF2 missed our pass mark (0.2 eV and 25%, with differences under 50% off and 85% right in sign). Trends between faces are barely tested. No measured case had a halogen, a precursor or a large ligand, or was on Mo or a compound."], "members": [{"member": "Al₃Sc(111)", "rev-vdW-DF2": -0.9, "r²SCAN+rVV10": -1.02, "optB88-vdW": -0.96, "RPBE": -0.73}, {"member": "Al₃Ta(110)", "rev-vdW-DF2": -0.28, "r²SCAN+rVV10": -0.27, "optB88-vdW": -0.37, "RPBE": -0.2}, {"member": "Al₃Ti(110)", "rev-vdW-DF2": -0.4, "r²SCAN+rVV10": -0.38, "optB88-vdW": -0.5, "RPBE": -0.31}, {"member": "C49-TiSi₂(021)", "rev-vdW-DF2": -0.63, "r²SCAN+rVV10": -0.68, "optB88-vdW": -0.65, "RPBE": -0.47}, {"member": "C54-TiSi₂(111)", "rev-vdW-DF2": -0.29, "r²SCAN+rVV10": -0.31, "optB88-vdW": -0.29, "RPBE": -0.17}, {"member": "C54-TiSi₂(131)", "rev-vdW-DF2": -0.89, "r²SCAN+rVV10": -1.04, "optB88-vdW": -0.91, "RPBE": -0.74}, {"member": "Co(0001)", "rev-vdW-DF2": -0.63, "r²SCAN+rVV10": -0.54, "optB88-vdW": -0.53, "RPBE": -0.32}, {"member": "CoAl(110)", "rev-vdW-DF2": -0.65, "r²SCAN+rVV10": -0.8, "optB88-vdW": -0.56, "RPBE": -0.44}, {"member": "CoSi(100)", "rev-vdW-DF2": 0.17, "r²SCAN+rVV10": 0.09, "optB88-vdW": 0.15, "RPBE": 0.32}, {"member": "CoSi₂(110)", "rev-vdW-DF2": -0.23, "r²SCAN+rVV10": -0.33, "optB88-vdW": -0.31, "RPBE": -0.23}, {"member": "CoSi₂(111)", "rev-vdW-DF2": 0.42, "r²SCAN+rVV10": 0.53, "optB88-vdW": 0.33, "RPBE": 0.37}, {"member": "CsCl-type RuSi(110)", "rev-vdW-DF2": -0.03, "r²SCAN+rVV10": -0.08, "optB88-vdW": 0.01, "RPBE": 0.18}, {"member": "Cu(111)", "rev-vdW-DF2": 0.48, "r²SCAN+rVV10": 0.24, "optB88-vdW": 0.54, "RPBE": 0.67}, {"member": "D0₂₃-ZrAl₃(110)", "rev-vdW-DF2": -0.19, "r²SCAN+rVV10": -0.17, "optB88-vdW": -0.3, "RPBE": -0.12}, {"member": "HfN(100)", "rev-vdW-DF2": 0.01, "r²SCAN+rVV10": -0.32, "optB88-vdW": -0.19, "RPBE": -0.38}, {"member": "HfSi(210)", "rev-vdW-DF2": -0.77, "r²SCAN+rVV10": -0.88, "optB88-vdW": -0.74, "RPBE": -0.46}, {"member": "Ir(111)", "rev-vdW-DF2": -0.28, "r²SCAN+rVV10": -0.34, "optB88-vdW": -0.27, "RPBE": -0.23}, {"member": "IrAl(110)", "rev-vdW-DF2": -0.08, "r²SCAN+rVV10": -0.14, "optB88-vdW": -0.11, "RPBE": 0.01}, {"member": "IrSi(011)", "rev-vdW-DF2": 0.33, "r²SCAN+rVV10": 0.16, "optB88-vdW": 0.4, "RPBE": 0.45}, {"member": "MnP-type RhSi(011)", "rev-vdW-DF2": 0.5, "r²SCAN+rVV10": 0.47, "optB88-vdW": 0.49, "RPBE": 0.6}, {"member": "Mo(110)", "rev-vdW-DF2": -1.33, "r²SCAN+rVV10": -1.51, "optB88-vdW": -1.26, "RPBE": -1.13}, {"member": "Mo(111)", "rev-vdW-DF2": -0.58, "r²SCAN+rVV10": -0.66, "optB88-vdW": -0.51, "RPBE": -0.29}, {"member": "Mo(321)", "rev-vdW-DF2": -0.91, "r²SCAN+rVV10": -1.09, "optB88-vdW": -0.86, "RPBE": -0.76}, {"member": "Mo₃Si(110)", "rev-vdW-DF2": -0.18, "r²SCAN+rVV10": -0.16, "optB88-vdW": -0.22, "RPBE": -0.16}, {"member": "Mo₅Si₃(110)", "rev-vdW-DF2": -0.4, "r²SCAN+rVV10": -0.49, "optB88-vdW": -0.37, "RPBE": -0.23}, {"member": "NbSi₂(10-12)", "note": "NH* moves an atom of the slab by 0.77 Å, so it doesn't simply lie on the face as that was cut.", "rev-vdW-DF2": -0.69, "r²SCAN+rVV10": -0.77, "optB88-vdW": -0.74, "RPBE": -0.53}, {"member": "Ni(111)", "rev-vdW-DF2": -0.45, "r²SCAN+rVV10": -0.51, "optB88-vdW": -0.35, "RPBE": -0.18}, {"member": "NiAl(100)", "rev-vdW-DF2": -0.37, "r²SCAN+rVV10": -0.35, "optB88-vdW": -0.52, "RPBE": -0.36}, {"member": "NiAl(110)", "rev-vdW-DF2": -0.03, "r²SCAN+rVV10": -0.22, "optB88-vdW": -0.02, "RPBE": 0.16}, {"member": "NiSi(010)", "rev-vdW-DF2": -0.83, "r²SCAN+rVV10": -1.04, "optB88-vdW": -0.86, "RPBE": -0.81}, {"member": "NiSi(111)", "rev-vdW-DF2": -0.91, "r²SCAN+rVV10": -1.08, "optB88-vdW": -0.93, "RPBE": -0.77}, {"member": "NiSi₂(111)", "rev-vdW-DF2": 0.09, "r²SCAN+rVV10": 0.17, "optB88-vdW": 0.03, "RPBE": 0.18}, {"member": "Ni₂Al₃(10-11)", "rev-vdW-DF2": -0.73, "r²SCAN+rVV10": -0.85, "optB88-vdW": -0.82, "RPBE": -0.64}, {"member": "Pt(111)", "rev-vdW-DF2": -0.23, "r²SCAN+rVV10": -0.39, "optB88-vdW": -0.21, "RPBE": -0.16}, {"member": "PtSi(011)", "note": "NH* moves an atom of the slab by 1.4 Å, so it doesn't simply lie on the face as that was cut.", "rev-vdW-DF2": -0.01, "r²SCAN+rVV10": -0.15, "optB88-vdW": -0.08, "RPBE": 0.0}, {"member": "Rh(111)", "rev-vdW-DF2": -0.25, "r²SCAN+rVV10": -0.39, "optB88-vdW": -0.12, "RPBE": -0.01}, {"member": "RhAl(110)", "rev-vdW-DF2": -0.11, "r²SCAN+rVV10": -0.28, "optB88-vdW": -0.09, "RPBE": 0.05}, {"member": "Ru(0001)", "rev-vdW-DF2": -0.92, "r²SCAN+rVV10": -1.07, "optB88-vdW": -0.8, "RPBE": -0.69}, {"member": "Ru(10-11)", "rev-vdW-DF2": -1.0, "r²SCAN+rVV10": -1.17, "optB88-vdW": -0.83, "RPBE": -0.69}, {"member": "Ru(10-15)", "rev-vdW-DF2": -0.45, "r²SCAN+rVV10": -0.56, "optB88-vdW": -0.35, "RPBE": -0.28}, {"member": "RuAl(100)", "rev-vdW-DF2": 0.02, "r²SCAN+rVV10": 0.06, "optB88-vdW": -0.06, "RPBE": 0.06}, {"member": "RuAl(110)", "rev-vdW-DF2": -0.57, "r²SCAN+rVV10": -0.74, "optB88-vdW": -0.51, "RPBE": -0.27}, {"member": "ScSi(010)", "rev-vdW-DF2": 0.0, "r²SCAN+rVV10": -0.02, "optB88-vdW": -0.02, "RPBE": 0.17}, {"member": "TaSi₂(10-12)", "note": "NH* moves an atom of the slab by 0.77 Å, so it doesn't simply lie on the face as that was cut.", "rev-vdW-DF2": -0.72, "r²SCAN+rVV10": -0.81, "optB88-vdW": -0.77, "RPBE": -0.55}, {"member": "TiN(100)", "rev-vdW-DF2": 0.72, "r²SCAN+rVV10": 0.5, "optB88-vdW": 0.58, "RPBE": 0.52}, {"member": "TiSi(210)", "rev-vdW-DF2": -0.69, "r²SCAN+rVV10": -0.75, "optB88-vdW": -0.66, "RPBE": -0.37}, {"member": "Ti₅Si₃(0001)", "note": "CH3NH* has no spin in r²SCAN+rVV10, which would make the slab a stronger magnet. Its energy includes rev-vdW-DF2's change with spin less the clean slab's, of -0.04 eV. CH3NH* had the program's warning on its electronic state: unconfirmed state. CH3* has no spin in r²SCAN+rVV10, which would make the slab a stronger magnet. Its energy includes rev-vdW-DF2's change with spin less the clean slab's, of -0.03 eV. CH3* had the program's warning on its electronic state: unconfirmed state. NH* has no spin in r²SCAN+rVV10, which would make the slab a stronger magnet. Its energy includes rev-vdW-DF2's change with spin less the clean slab's, of -0.02 eV. NH* had the program's warning on its electronic state: unconfirmed state.", "rev-vdW-DF2": -1.99, "r²SCAN+rVV10": -2.14, "optB88-vdW": -1.96, "RPBE": -1.76}, {"member": "W(110)", "rev-vdW-DF2": -1.4, "r²SCAN+rVV10": -1.68, "optB88-vdW": -1.29, "RPBE": -1.21}, {"member": "ZrSi₂(021)", "rev-vdW-DF2": -0.79, "r²SCAN+rVV10": -0.84, "optB88-vdW": -0.81, "RPBE": -0.62}, {"member": "hexagonal MoSi₂(10-11)", "rev-vdW-DF2": -0.33, "r²SCAN+rVV10": -0.37, "optB88-vdW": -0.35, "RPBE": -0.37}, {"member": "tetragonal MoSi₂(110)", "rev-vdW-DF2": -0.54, "r²SCAN+rVV10": -0.67, "optB88-vdW": -0.53, "RPBE": -0.37}, {"member": "tetragonal MoSi₂(112)", "rev-vdW-DF2": -0.83, "r²SCAN+rVV10": -0.92, "optB88-vdW": -0.86, "RPBE": -0.64}, {"member": "tetragonal WSi₂(112)", "rev-vdW-DF2": -0.8, "r²SCAN+rVV10": -0.88, "optB88-vdW": -0.82, "RPBE": -0.61}, {"member": "β-Mo₂N(001)", "rev-vdW-DF2": -0.5, "r²SCAN+rVV10": -0.48, "optB88-vdW": -0.48, "RPBE": -0.3}, {"member": "γ-TiAl(110)", "rev-vdW-DF2": -0.43, "r²SCAN+rVV10": -0.45, "optB88-vdW": -0.5, "RPBE": -0.33}, {"member": "δ-Ni₂Si(100)", "rev-vdW-DF2": 0.31, "r²SCAN+rVV10": 0.21, "optB88-vdW": 0.32, "RPBE": 0.4}, {"member": "ε-TaN(10-11)", "rev-vdW-DF2": -0.91, "r²SCAN+rVV10": -1.06, "optB88-vdW": -0.98, "RPBE": -0.94}, {"member": "η₂-CuAl(001)", "rev-vdW-DF2": -0.02, "r²SCAN+rVV10": 0.05, "optB88-vdW": -0.16, "RPBE": -0.06}, {"member": "θ-CuAl₂(001)", "rev-vdW-DF2": -0.88, "r²SCAN+rVV10": -0.82, "optB88-vdW": -1.01, "RPBE": -0.95}, {"member": "θ-CuAl₂(101)", "rev-vdW-DF2": -0.36, "r²SCAN+rVV10": -0.38, "optB88-vdW": -0.45, "RPBE": -0.33}], "agreement": {"margin": 0.05, "all methods but RPBE": {"on_each_member's_sign": {"agree": 52, "disagree": 1, "too_close_to_tell": 7}, "on_each_pair's_order": {"agree": 1481, "disagree": 63, "too_close_to_tell": 226}}, "all methods": {"on_each_member's_sign": {"agree": 49, "disagree": 3, "too_close_to_tell": 8}, "on_each_pair's_order": {"agree": 1436, "disagree": 105, "too_close_to_tell": 229}}, "r²SCAN+rVV10 against rev-vdW-DF2": {"on_each_member's_sign": {"agree": 53, "disagree": 0, "too_close_to_tell": 7}, "on_each_pair's_order": {"agree": 1571, "disagree": 15, "too_close_to_tell": 184}, "mean_difference": -0.0872, "mean_absolute_difference_as_percent_of_the_mean_size": 20.2, "mean_absolute_difference_in_changes_between_members_as_percent_of_their_mean_size": 19.0}, "optB88-vdW against rev-vdW-DF2": {"on_each_member's_sign": {"agree": 52, "disagree": 0, "too_close_to_tell": 8}, "on_each_pair's_order": {"agree": 1549, "disagree": 18, "too_close_to_tell": 203}, "mean_difference": -0.011, "mean_absolute_difference_as_percent_of_the_mean_size": 12.0, "mean_absolute_difference_in_changes_between_members_as_percent_of_their_mean_size": 16.0}, "RPBE against rev-vdW-DF2": {"on_each_member's_sign": {"agree": 50, "disagree": 0, "too_close_to_tell": 10}, "on_each_pair's_order": {"agree": 1519, "disagree": 51, "too_close_to_tell": 200}, "mean_difference": 0.122, "mean_absolute_difference_as_percent_of_the_mean_size": 28.5, "mean_absolute_difference_in_changes_between_members_as_percent_of_their_mean_size": 24.2}}}, {"quantity": "the barrier, as the rise from the reactants to the highest of them, the top and the products, in eV", "methods_and_checks": ["Plane-wave PAW DFT. rev-vdW-DF2 made the structures and vibrations, from starts that learned potentials proposed, and r²SCAN+rVV10, optB88-vdW and RPBE are single points on those structures. optB88-vdW is close kin to rev-vdW-DF2, so their agreement shows little, and RPBE has no dispersion, so it binds large fragments too weakly. A star marks what is adsorbed. Each fragment is alone in its cell on a clean face, where a film that grows is crowded and rough. Energies are electronic, with no zero-point energy unless they say so. Against 15 barriers of small molecules on Ru, Rh, Ir and NiAl, derived from measurements (three are those of functionals that match molecular beams, one of them RPBE), the mean absolute error was 0.41 eV (46% of the mean size) in rev-vdW-DF2, 0.50 (55%) in r²SCAN+rVV10, 0.35 (39%) in optB88-vdW and 0.16 (18%) in RPBE. On average rev-vdW-DF2 put the 7 from the gas 0.56 eV (77%) too low, the 5 splittings on the surface 0.29 eV (31%) too low and the 3 recombinations 0.28 eV (22%) too high. In rev-vdW-DF2, 29 differences between them of over 0.2 eV (0.87 on average) were 58% off, and 86% had the right sign. So rev-vdW-DF2 missed our pass mark (0.2 eV and 25%, with differences under 50% off and 85% right in sign). RPBE met it. Trends between faces are barely tested. No measured case had a halogen, a precursor or a large ligand, or was on Mo or a silicide."], "members": [{"member": "Al₃Sc(111)", "rev-vdW-DF2": 1.31, "r²SCAN+rVV10": 1.33, "optB88-vdW": 1.28, "RPBE": 1.42}, {"member": "Al₃Ta(110)", "note": "The top had the program's warning on its electronic state: unconfirmed state.", "rev-vdW-DF2": 2.06, "r²SCAN+rVV10": 2.06, "optB88-vdW": 1.98, "RPBE": 2.11}, {"member": "Al₃Ti(110)", "rev-vdW-DF2": 1.75, "r²SCAN+rVV10": 1.87, "optB88-vdW": 1.72, "RPBE": 1.87}, {"member": "C49-TiSi₂(021)", "rev-vdW-DF2": 2.25, "r²SCAN+rVV10": 2.46, "optB88-vdW": 2.24, "RPBE": 2.27}, {"member": "C54-TiSi₂(111)", "note": "The minimum just after the top lies 0.30 eV below the products apart, so the way back from there is that much higher.", "rev-vdW-DF2": 1.83, "r²SCAN+rVV10": 1.99, "optB88-vdW": 1.81, "RPBE": 1.85}, {"member": "C54-TiSi₂(131)", "rev-vdW-DF2": 1.22, "r²SCAN+rVV10": 1.26, "optB88-vdW": 1.25, "RPBE": 1.44}, {"member": "Co(0001)", "rev-vdW-DF2": 1.14, "r²SCAN+rVV10": 1.26, "optB88-vdW": 1.18, "RPBE": 1.3}, {"member": "CoAl(110)", "rev-vdW-DF2": 1.27, "r²SCAN+rVV10": 1.34, "optB88-vdW": 1.31, "RPBE": 1.4}, {"member": "CoSi(100)", "rev-vdW-DF2": 1.84, "r²SCAN+rVV10": 1.95, "optB88-vdW": 1.85, "RPBE": 1.94}, {"member": "CoSi₂(110)", "rev-vdW-DF2": 2.14, "r²SCAN+rVV10": 2.23, "optB88-vdW": 2.13, "RPBE": 2.16}, {"member": "CoSi₂(111)", "rev-vdW-DF2": 2.43, "r²SCAN+rVV10": 2.69, "optB88-vdW": 2.38, "RPBE": 2.41}, {"member": "CsCl-type RuSi(110)", "rev-vdW-DF2": 1.7, "r²SCAN+rVV10": 1.71, "optB88-vdW": 1.77, "RPBE": 1.93}, {"member": "Cu(111)", "rev-vdW-DF2": 1.66, "r²SCAN+rVV10": 1.65, "optB88-vdW": 1.68, "RPBE": 1.77}, {"member": "D0₂₃-ZrAl₃(110)", "rev-vdW-DF2": 2.11, "r²SCAN+rVV10": 2.28, "optB88-vdW": 2.05, "RPBE": 2.16}, {"member": "HfN(100)", "rev-vdW-DF2": 2.13, "r²SCAN+rVV10": 2.14, "optB88-vdW": 2.06, "RPBE": 2.12}, {"member": "HfSi(210)", "rev-vdW-DF2": 1.28, "r²SCAN+rVV10": 1.34, "optB88-vdW": 1.29, "RPBE": 1.49}, {"member": "Ir(111)", "rev-vdW-DF2": 1.7, "r²SCAN+rVV10": 1.74, "optB88-vdW": 1.72, "RPBE": 1.79}, {"member": "IrAl(110)", "rev-vdW-DF2": 1.99, "r²SCAN+rVV10": 2.06, "optB88-vdW": 1.96, "RPBE": 2.11}, {"member": "IrSi(011)", "rev-vdW-DF2": 2.68, "r²SCAN+rVV10": 2.87, "optB88-vdW": 2.72, "RPBE": 2.83}, {"member": "MnP-type RhSi(011)", "rev-vdW-DF2": 2.72, "r²SCAN+rVV10": 2.91, "optB88-vdW": 2.73, "RPBE": 2.97}, {"member": "Mo(110)", "rev-vdW-DF2": 1.23, "r²SCAN+rVV10": 1.28, "optB88-vdW": 1.26, "RPBE": 1.34}, {"member": "Mo(111)", "rev-vdW-DF2": 1.55, "r²SCAN+rVV10": 1.65, "optB88-vdW": 1.56, "RPBE": 1.64}, {"member": "Mo(321)", "rev-vdW-DF2": 1.5, "r²SCAN+rVV10": 1.61, "optB88-vdW": 1.5, "RPBE": 1.58}, {"member": "Mo₃Si(110)", "rev-vdW-DF2": 1.93, "r²SCAN+rVV10": 2.08, "optB88-vdW": 1.96, "RPBE": 2.12}, {"member": "Mo₅Si₃(110)", "rev-vdW-DF2": 2.4, "r²SCAN+rVV10": 2.56, "optB88-vdW": 2.41, "RPBE": 2.49}, {"member": "NbSi₂(10-12)", "note": "NH* moves an atom of the slab by 0.77 Å, so it doesn't simply lie on the face as that was cut. The top moves an atom of the slab by 0.83 Å, so it doesn't simply lie on the face as that was cut.", "rev-vdW-DF2": 2.21, "r²SCAN+rVV10": 2.4, "optB88-vdW": 2.14, "RPBE": 2.3}, {"member": "Ni(111)", "rev-vdW-DF2": 1.15, "r²SCAN+rVV10": 1.26, "optB88-vdW": 1.19, "RPBE": 1.3}, {"member": "NiAl(100)", "rev-vdW-DF2": 2.15, "r²SCAN+rVV10": 2.31, "optB88-vdW": 2.1, "RPBE": 2.18}, {"member": "NiAl(110)", "rev-vdW-DF2": 1.66, "r²SCAN+rVV10": 1.71, "optB88-vdW": 1.65, "RPBE": 1.75}, {"member": "NiSi(010)", "rev-vdW-DF2": 1.85, "r²SCAN+rVV10": 1.91, "optB88-vdW": 1.86, "RPBE": 1.92}, {"member": "NiSi(111)", "rev-vdW-DF2": 1.96, "r²SCAN+rVV10": 2.11, "optB88-vdW": 1.96, "RPBE": 2.12}, {"member": "NiSi₂(111)", "rev-vdW-DF2": 2.58, "r²SCAN+rVV10": 2.84, "optB88-vdW": 2.57, "RPBE": 2.69}, {"member": "Ni₂Al₃(10-11)", "rev-vdW-DF2": 2.2, "r²SCAN+rVV10": 2.34, "optB88-vdW": 2.16, "RPBE": 2.33}, {"member": "Pt(111)", "rev-vdW-DF2": 1.78, "r²SCAN+rVV10": 1.78, "optB88-vdW": 1.82, "RPBE": 1.91}, {"member": "PtSi(011)", "note": "NH* moves an atom of the slab by 1.4 Å, so it doesn't simply lie on the face as that was cut.", "rev-vdW-DF2": 2.72, "r²SCAN+rVV10": 2.88, "optB88-vdW": 2.68, "RPBE": 2.88}, {"member": "Rh(111)", "rev-vdW-DF2": 1.44, "r²SCAN+rVV10": 1.47, "optB88-vdW": 1.48, "RPBE": 1.55}, {"member": "RhAl(110)", "rev-vdW-DF2": 1.66, "r²SCAN+rVV10": 1.71, "optB88-vdW": 1.68, "RPBE": 1.83}, {"member": "Ru(0001)", "rev-vdW-DF2": 1.28, "r²SCAN+rVV10": 1.32, "optB88-vdW": 1.31, "RPBE": 1.37}, {"member": "Ru(10-11)", "rev-vdW-DF2": 1.21, "r²SCAN+rVV10": 1.25, "optB88-vdW": 1.28, "RPBE": 1.32}, {"member": "Ru(10-15)", "rev-vdW-DF2": 1.55, "r²SCAN+rVV10": 1.61, "optB88-vdW": 1.58, "RPBE": 1.65}, {"member": "RuAl(100)", "rev-vdW-DF2": 2.25, "r²SCAN+rVV10": 2.41, "optB88-vdW": 2.21, "RPBE": 2.32}, {"member": "RuAl(110)", "rev-vdW-DF2": 1.32, "r²SCAN+rVV10": 1.35, "optB88-vdW": 1.34, "RPBE": 1.52}, {"member": "ScSi(010)", "rev-vdW-DF2": 1.82, "r²SCAN+rVV10": 1.97, "optB88-vdW": 1.82, "RPBE": 1.94}, {"member": "TaSi₂(10-12)", "note": "NH* moves an atom of the slab by 0.77 Å, so it doesn't simply lie on the face as that was cut. The top moves an atom of the slab by 0.81 Å, so it doesn't simply lie on the face as that was cut.", "rev-vdW-DF2": 2.16, "r²SCAN+rVV10": 2.28, "optB88-vdW": 2.07, "RPBE": 2.23}, {"member": "TiN(100)", "rev-vdW-DF2": 2.46, "r²SCAN+rVV10": 2.46, "optB88-vdW": 2.39, "RPBE": 2.53}, {"member": "TiSi(210)", "rev-vdW-DF2": 1.34, "r²SCAN+rVV10": 1.44, "optB88-vdW": 1.35, "RPBE": 1.57}, {"member": "Ti₅Si₃(0001)", "note": "CH3NH* has no spin in r²SCAN+rVV10, which would make the slab a stronger magnet. Its energy includes rev-vdW-DF2's change with spin less the clean slab's, of -0.04 eV. CH3NH* had the program's warning on its electronic state: unconfirmed state. CH3* has no spin in r²SCAN+rVV10, which would make the slab a stronger magnet. Its energy includes rev-vdW-DF2's change with spin less the clean slab's, of -0.03 eV. CH3* had the program's warning on its electronic state: unconfirmed state. NH* has no spin in r²SCAN+rVV10, which would make the slab a stronger magnet. Its energy includes rev-vdW-DF2's change with spin less the clean slab's, of -0.02 eV. NH* had the program's warning on its electronic state: unconfirmed state. The top has no spin in r²SCAN+rVV10, which would make the slab a stronger magnet. Its energy includes rev-vdW-DF2's change with spin less the clean slab's, of -0.03 eV. The top had the program's warning on its electronic state: unconfirmed state.", "rev-vdW-DF2": 0.84, "r²SCAN+rVV10": 0.89, "optB88-vdW": 0.82, "RPBE": 0.85}, {"member": "W(110)", "rev-vdW-DF2": 1.27, "r²SCAN+rVV10": 1.25, "optB88-vdW": 1.31, "RPBE": 1.36}, {"member": "ZrSi₂(021)", "rev-vdW-DF2": 2.24, "r²SCAN+rVV10": 2.46, "optB88-vdW": 2.2, "RPBE": 2.38}, {"member": "hexagonal MoSi₂(10-11)", "rev-vdW-DF2": 2.3, "r²SCAN+rVV10": 2.51, "optB88-vdW": 2.26, "RPBE": 2.33}, {"member": "tetragonal MoSi₂(110)", "rev-vdW-DF2": 1.56, "r²SCAN+rVV10": 1.6, "optB88-vdW": 1.59, "RPBE": 1.69}, {"member": "tetragonal MoSi₂(112)", "rev-vdW-DF2": 2.25, "r²SCAN+rVV10": 2.24, "optB88-vdW": 2.21, "RPBE": 2.41}, {"member": "tetragonal WSi₂(112)", "note": "The top moves distant atoms of the slab by up to 0.43 Å, so its energy may include a change of the face itself.", "rev-vdW-DF2": 2.36, "r²SCAN+rVV10": 2.49, "optB88-vdW": 2.36, "RPBE": 2.57}, {"member": "β-Mo₂N(001)", "rev-vdW-DF2": 1.54, "r²SCAN+rVV10": 1.7, "optB88-vdW": 1.56, "RPBE": 1.64}, {"member": "γ-TiAl(110)", "rev-vdW-DF2": 1.72, "r²SCAN+rVV10": 1.81, "optB88-vdW": 1.69, "RPBE": 1.82}, {"member": "δ-Ni₂Si(100)", "rev-vdW-DF2": 1.69, "r²SCAN+rVV10": 1.7, "optB88-vdW": 1.72, "RPBE": 1.8}, {"member": "ε-TaN(10-11)", "rev-vdW-DF2": 1.31, "r²SCAN+rVV10": 1.38, "optB88-vdW": 1.33, "RPBE": 1.39}, {"member": "η₂-CuAl(001)", "rev-vdW-DF2": 2.23, "r²SCAN+rVV10": 2.39, "optB88-vdW": 2.19, "RPBE": 2.25}, {"member": "θ-CuAl₂(001)", "rev-vdW-DF2": 1.81, "r²SCAN+rVV10": 1.95, "optB88-vdW": 1.76, "RPBE": 1.82}, {"member": "θ-CuAl₂(101)", "rev-vdW-DF2": 2.05, "r²SCAN+rVV10": 2.23, "optB88-vdW": 1.98, "RPBE": 2.09}], "agreement": {"margin": 0.05, "all methods but RPBE": {"on_each_member's_sign": {"agree": 60, "disagree": 0}, "on_each_pair's_order": {"agree": 1559, "disagree": 7, "too_close_to_tell": 204}}, "all methods": {"on_each_member's_sign": {"agree": 60, "disagree": 0}, "on_each_pair's_order": {"agree": 1529, "disagree": 25, "too_close_to_tell": 216}}, "r²SCAN+rVV10 against rev-vdW-DF2": {"on_each_member's_sign": {"agree": 60, "disagree": 0}, "on_each_pair's_order": {"agree": 1592, "disagree": 3, "too_close_to_tell": 175}, "mean_difference": 0.0998, "mean_absolute_difference_as_percent_of_the_mean_size": 5.5, "mean_absolute_difference_in_changes_between_members_as_percent_of_their_mean_size": 15.8}, "optB88-vdW against rev-vdW-DF2": {"on_each_member's_sign": {"agree": 60, "disagree": 0}, "on_each_pair's_order": {"agree": 1604, "disagree": 0, "too_close_to_tell": 166}, "mean_difference": -0.00533, "mean_absolute_difference_as_percent_of_the_mean_size": 1.8, "mean_absolute_difference_in_changes_between_members_as_percent_of_their_mean_size": 8.5}, "RPBE against rev-vdW-DF2": {"on_each_member's_sign": {"agree": 60, "disagree": 0}, "on_each_pair's_order": {"agree": 1579, "disagree": 4, "too_close_to_tell": 187}, "mean_difference": 0.106, "mean_absolute_difference_as_percent_of_the_mean_size": 5.9, "mean_absolute_difference_in_changes_between_members_as_percent_of_their_mean_size": 13.6}}}]}